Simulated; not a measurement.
{"formula": "C20H32MnN6O12", "space_group": "P-1", "property": "band gap", "method": {"name": "HSE06, without phonons or spin–orbit coupling", "program": "dft", "known_error": "In our tests on eight chalcogenides of divalent manganese, HSE06 missed the measured gap by 0.3 eV on average, and was about 1 eV too narrow in the one oxide."}, "notes": ["The least direct gap is taken within one spin.", "Excitations within a partly filled d shell can absorb light far below this gap.", "Coordinates of k are in the reciprocal axes of the conventional cell.", "The remaining notes are on the crystal's structure and ground state.", "r²SCAN+rVV10 can choose the wrong magnetic order, or give one to a crystal that really has none."], "caution": "The crystal's structure or ground state is in some doubt; see the notes after the results.", "structure": {"cell": {"a": 6.835, "b": 8.919, "c": 11.841, "alpha": 67.41, "beta": 80.04, "gamma": 72.45}, "sites": [["N", "2i", 0.1878, 0.8273, 0.9043], ["N", "2i", 0.2199, 0.5594, 0.4952], ["N", "2i", 0.3686, 0.6665, 0.8008], ["H", "2i", 0.0616, 0.2742, 0.482], ["H", "2i", 0.0909, 0.3932, 0.6481], ["H", "2i", 0.1026, 0.8104, 0.3893], ["H", "2i", 0.1599, 0.7738, 0.5404], ["H", "2i", 0.1938, 0.3895, 0.1224], ["H", "2i", 0.2376, 0.086, 0.7164], ["H", "2i", 0.3046, 0.0858, 0.0707], ["H", "2i", 0.2595, 0.483, 0.6815], ["H", "2i", 0.3604, 0.3246, 0.6157], ["H", "2i", 0.2947, 0.6305, 0.3105], ["H", "2i", 0.2512, 0.9816, 0.6147], ["H", "2i", 0.3807, 0.8849, 0.0973], ["H", "2i", 0.3659, 0.1354, 0.3645], ["H", "2i", 0.3794, 0.0164, 0.2718], ["H", "2i", 0.4441, 0.9129, 0.4268], ["H", "2i", 0.4589, 0.6326, 0.7289], ["Mn", "1a", 0, 0, 0], ["C", "2i", 0.098, 0.6263, 0.099], ["C", "2i", 0.0978, 0.7273, 0.4849], ["C", "2i", 0.1976, 0.6626, 0.9753], ["C", "2i", 0.2333, 0.4322, 0.617], ["C", "2i", 0.3139, 0.523, 0.3972], ["C", "2i", 0.2925, 0.8259, 0.7993], ["C", "2i", 0.3112, 0.56, 0.9113], ["C", "2i", 0.3224, 0.9759, 0.6928], ["C", "2i", 0.3699, 0.3756, 0.9432], ["C", "2i", 0.4519, 0.0226, 0.3444], ["O", "2i", 0.0038, 0.7441, 0.1346], ["O", "2i", 0.1114, 0.4703, 0.1696], ["O", "2i", 0.2614, 0.9837, 0.0865], ["O", "2i", 0.3071, 0.2894, 0.0498], ["O", "2i", 0.4173, 0.3803, 0.4012], ["O", "2i", 0.4751, 0.3175, 0.8655]], "relaxed_in": "r²SCAN+rVV10", "starting_structure": "a measured one from the Crystallography Open Database"}, "values": {"band_gap_eV": 3.51, "gap_type": "indirect", "valence_top_at": "zone-boundary point k = (0, 0, 0.5)", "conduction_bottom_at": "zone-boundary point k = (0, 0.5, 0)", "least_direct_gap_eV": 3.56, "least_direct_gap_at": "Γ"}, "ground_state": {"method": "r²SCAN+rVV10", "program": "dft", "energy_above_hull_meV_per_atom": 133, "band_gap_eV": 1.76, "magnetic_order": "ferromagnetic", "kind_of_order_is_decided_in_this_method": false}, "notes_on_the_results": {"notes": ["Both edges belong to the majority spin.", "The remaining notes are on the crystal's structure and ground state.", "Its volume ends 9% smaller and its cell's a ends 7% shorter than in the measured structure from which it began. The calculation leaves out thermal and zero-point expansion.", "The magnetic order is undecided, since the lowest states are too close to rank with confidence."]}, "run_times": {"this_property": ["HSE06 single point with band energies (71 atoms, 18 k-points, bands at 8 k-points, spin-polarised): 1.9 min on 32 vCPUs (Intel Xeon)."]}}